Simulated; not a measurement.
{"formula": "Sr7CaCo2Fe6O24", "space_group": "Amm2", "property": "relaxed structure and formation energy", "method": {"name": "r²SCAN+U (U = 2.3 eV on Co and 2.5 eV on Fe)", "program": "dft", "known_error": "On oxides and halides with a U in our tests, it missed measured formation enthalpies by 0.03 eV per atom and volumes by 1% on average. Its competing phases and elements may have used any of our builds. Put on one zero, their energies agreed within 0.13 meV per atom in nine of ten, but about one magnetic run in fifty ended in another state."}, "notes": ["A learned potential took the relaxation's first steps, and DFT finished it. No distortion of lower symmetry was looked for, except any that an order of spins or orbitals brings, so the crystal may be unstable against one.", "The hull is built from a list of measured and predicted phases of these elements, in the same method. Most of those were relaxed by a learned potential and then loosely by DFT, which in a few left the potential's cell as it was.", "The energies of the metals with a U, and of O₂, F₂ and Cl₂, each have a shift that is fitted to measured formation enthalpies.", "The states at the Fermi level are averaged over about 0.1 eV.", "A label such as Sr1 counts that element's sites, in the structure's order.", "The formation energy is relative to fcc Sr (ferromagnetic in r²SCAN, unlike the real metal; the moments lower that metal by about 8 meV per Sr atom), fcc Ca, Co's fitted energy, Fe's fitted energy and O₂'s fitted energy.", "Our list of phases has no other structure of this formula, so none was compared.", "The relaxed crystal is itself among the listed phases, one from the Materials Project.", "r²SCAN+U can choose the wrong magnetic order, or give one to a crystal that really has none."], "caution": "Some of these results are doubtful; see the notes after them.", "structure": {"cell": {"a": 7.702, "b": 10.804, "c": 10.848}, "sites": [["Sr", "2a", 0, 0, 0], ["Sr", "2a", 0, 0, 0.4975], ["Sr", "2b", 0.5, 0, 0.0008], ["Sr", "4d", 0, 0.2479, 0.2486], ["Sr", "4e", 0.5, 0.2479, 0.2487], ["Ca", "2b", 0.5, 0, 0.4949], ["Co", "4c", 0.2507, 0, 0.2494], ["Fe", "4c", 0.2508, 0, 0.7479], ["Fe", "8f", 0.2508, 0.2492, 0.4988], ["O", "2a", 0, 0, 0.2546], ["O", "2a", 0, 0, 0.7552], ["O", "2b", 0.5, 0, 0.245], ["O", "2b", 0.5, 0, 0.7368], ["O", "4d", 0, 0.2503, 0.4925], ["O", "4e", 0.5, 0.2459, 0.5049], ["O", "8f", 0.2458, 0.1247, 0.1237], ["O", "8f", 0.258, 0.1259, 0.8738], ["O", "8f", 0.2588, 0.1226, 0.3761], ["O", "8f", 0.2438, 0.1251, 0.623]], "relaxed_in": "r²SCAN+U (U = 2.3 eV on Co and 2.5 eV on Fe)", "before_relaxation": {"source": "a calculated one from the Materials Project", "space_group": "Amm2", "cell": {"a": 7.823, "b": 11.013, "c": 10.991}, "sites": [["Sr", "2a", 0, 0, 0], ["Sr", "2a", 0, 0, 0.4963], ["Sr", "2b", 0.5, 0, 0], ["Sr", "4d", 0, 0.2481, 0.2482], ["Sr", "4e", 0.5, 0.2481, 0.2482], ["Ca", "2b", 0.5, 0, 0.4962], ["Co", "4c", 0.2507, 0, 0.2485], ["Fe", "4c", 0.2505, 0, 0.7476], ["Fe", "8f", 0.2505, 0.2493, 0.498], ["O", "2a", 0, 0, 0.2485], ["O", "2a", 0, 0, 0.7477], ["O", "2b", 0.5, 0, 0.2517], ["O", "2b", 0.5, 0, 0.7458], ["O", "4d", 0, 0.2495, 0.4982], ["O", "4e", 0.5, 0.2476, 0.4981], ["O", "8f", 0.2505, 0.122, 0.1275], ["O", "8f", 0.2505, 0.1257, 0.8736], ["O", "8f", 0.2524, 0.1206, 0.3702], ["O", "8f", 0.2523, 0.1243, 0.6213]]}}, "values": {"formation_energy_eV_per_atom": -2.135, "energy_above_hull_meV_per_atom": 36, "band_gap_eV": 0.0, "states_at_fermi_level_per_eV_per_atom": 0.11, "unenhanced_sommerfeld_coefficient_mJ_per_K2_per_mol_of_atoms": 0.27, "density_g_per_cm3": 5.48, "volume_Å3_per_atom": 11.28, "magnetic_order": "ferromagnetic", "kind_of_order_is_decided_in_this_method": false, "net_moment_μB_per_formula_unit": 30.0, "dimensions_of_bonding": 3, "is_polar": true, "nearest_neighbours_Å": {"Fe–O": 1.9, "Co–O": 1.91, "Ca–O": 2.62, "Sr–O": 2.63}, "neighbours": {"Sr1, Sr2, Sr3, Sr4 and Sr5": "12 O at 2.63 to 2.86 Å [SrO₁₂ cuboctahedron]", "Ca": "12 O at 2.62 to 2.77 Å [CaO₁₂ cuboctahedron]", "Co": "6 O (2 at 1.91, 3 at 1.92 and 1 at 1.93 Å) [CoO₆ octahedron]", "Fe1 and Fe2": "6 O at 1.90 to 1.93 Å [FeO₆ octahedron]", "O1": "2 Co at 1.93 Å (177° apart) and 4 Sr (1 at 2.63, 2 at 2.68 and 1 at 2.76 Å)", "O2, O5 and O8": "2 Fe at 1.91 to 1.93 Å (175 to 177° apart) and 4 Sr at 2.65 to 2.80 Å", "O3": "2 Co at 1.92 Å (177° apart), 3 Sr (1 at 2.65 and 2 at 2.68 Å) and 1 Ca at 2.71 Å", "O4, O6 and O10": "2 Fe at 1.90 to 1.92 Å (173 to 177° apart), 1 Ca at 2.62 to 2.77 Å and 3 Sr at 2.65 to 2.86 Å", "O7": "1 Co at 1.92 Å, 1 Fe at 1.92 Å (Co–O–Fe 178°) and 4 Sr (2 at 2.68, 1 at 2.72 and 1 at 2.73 Å)", "O9": "1 Fe at 1.91 Å, 1 Co at 1.91 Å (Fe–O–Co 176°), 1 Ca at 2.62 Å and 3 Sr (1 at 2.68, 1 at 2.73 and 1 at 2.78 Å)"}, "shortest_distances_of_other_pairs_Å": {"Ca–Co": 3.28, "Sr–Co": 3.3, "Ca–Fe": 3.31, "Sr–Fe": 3.31, "Sr–Ca": 3.78, "Sr–Sr": 3.8, "Fe–Fe": 3.81, "Co–Fe": 3.82, "Co–Co": 3.84}, "lowest_mixture_of_other_formulas": [{"formula": "SrFeO3", "space_group": "Pm-3m", "share_of_atoms": 0.75, "formation_energy_eV_per_atom": -2.236, "structure_is_from": "the Materials Project"}, {"formula": "CaCo2O4", "space_group": "Pmmn", "share_of_atoms": 0.175, "formation_energy_eV_per_atom": -1.879, "structure_is_from": "the Materials Project"}, {"formula": "SrO2", "space_group": "C2/c", "share_of_atoms": 0.075, "formation_energy_eV_per_atom": -2.196, "structure_is_from": "OQMD"}], "energy_above_that_mixture_meV_per_atom": 36}, "notes_on_the_results": {"notes": ["Through its 12 O, Sr1 shares faces with 6 Sr, 2 Co and 6 Fe, and corners with 12 Sr. Through their 12 O, Sr2 and Sr5 each share faces with 4 Sr, 2 Ca, 2 Co and 6 Fe, and corners with 12 Sr. Through their 12 O, Sr3 and Sr4 each share faces with 6 Sr, 2 Co and 6 Fe, and corners with 8 Sr and 4 Ca. Through its 12 O, Ca shares faces with 6 Sr, 2 Co and 6 Fe, and corners with 12 Sr. Through its 6 O, Co shares faces with 7 Sr and 1 Ca, and corners with 2 Co (Co–O–Co 177°) and 4 Fe. Through its 6 O, Fe1 shares faces with 7 Sr and 1 Ca, and corners with 6 Fe (Fe–O–Fe 173 to 177°). Through its 6 O, Fe2 shares faces with 7 Sr and 1 Ca, and corners with 2 Co and 4 Fe (Fe–O–Fe 176 to 177°).", "The SrO₂ in the mixture lies 9 meV per atom below a measured form, which is in space group I4/mmm (COD 1010114).", "The magnetic order is undecided, since the lowest states are too close to rank with confidence.", "Occupations of the d shells' natural orbitals, out of 1 for each spin, with U = 2.3 eV on Co and 2.5 eV on Fe: Co, majority 1.00 × 3, 0.90, 0.88 and minority 0.99, 0.35, 0.34, 0.24, 0.21; Fe1, majority 1.00 × 3, 0.88, 0.87 and minority 0.29, 0.28, 0.17 × 2, 0.16; Fe2, majority 1.00 × 3, 0.87, 0.86 and minority 0.29 × 2, 0.18, 0.17 × 2.", "The electrons with a U may settle in several states, and this is the lowest that a search found in this cell.", "The crystal comes out as a metal with its U, which suits insulators: a U favours moments, and an order of charges or orbitals that would open a gap can be missed."]}, "run_times": {"relaxation_and_ground_state": ["The learned potential PET-OMat, first guess at the structure, which DFT may not use (40 atoms): 7 s on 4 vCPUs (Intel Xeon).", "r²SCAN+U single point, 17 runs (spin-polarised): from 26 s (40 atoms, 16 k-points, light settings) to 4.6 min (40 atoms, 3×3×3 k-mesh) on 4 vCPUs, summing to 37 min.", "r²SCAN+U single point, 6 runs (spin-polarised): from 49 s (80 atoms, 3×3×3 k-mesh, light settings) to 3.0 min (40 atoms, 256 k-points) on 16 vCPUs (AMD EPYC), summing to 9.4 min.", "r²SCAN+U single point (40 atoms, 16 k-points, spin-polarised, light settings): 4 s on one H100 GPU.", "r²SCAN+U search for the lowest filling of the orbitals, 2 runs (spin-polarised, light settings): 6.5 min (40 atoms, 8 k-points) and 51 min (80 atoms, 4 k-points) on 16 vCPUs (AMD EPYC).", "r²SCAN+U search for the lowest filling of the orbitals (40 atoms, 8 k-points, spin-polarised, light settings): 7.3 min on 4 vCPUs (Intel Xeon 6975P-C).", "r²SCAN+U relaxation (40 atoms, 96 k-points, spin-polarised, 9 steps): 12 s on one H100 GPU.", "r²SCAN+U relaxation, 2 runs (40 atoms, spin-polarised, 4 steps): 2.8 min (200 k-points) and 4.2 min (256 k-points) on 16 vCPUs.", "r²SCAN+U single point (40 atoms, 54 k-points, light settings): 95 s on 16 vCPUs (AMD EPYC).", "r²SCAN+U single point, 37 runs (spin-polarised): from 35 s (40 atoms, 54 k-points, light settings) to 10 min (80 atoms, 128 k-points) on 16 vCPUs (AMD EPYC), summing to 66 min.", "r²SCAN+U relaxation, 4 runs (80 atoms, spin-polarised): from 7.0 min (48 k-points, 7 steps) to 12 min (100 k-points, 6 steps) on 16 vCPUs (AMD EPYC), summing to 42 min.", "r²SCAN+U single point with band energies (40 atoms, 256 k-points, bands at 88 k-points, spin-polarised): 11 s on one H100 GPU.", "r²SCAN+U single point with band energies (40 atoms, 256 k-points, bands at 4 k-points, spin-polarised): 2.0 min on 16 vCPUs (AMD EPYC).", "Together these used 52 vCPU-hours and 28 s of an H100."]}}